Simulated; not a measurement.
{"formula": "VCr2C2", "space_group": "Cmcm", "property": "plasma frequency and Fermi velocity", "method": {"name": "r²SCAN", "program": "The DFT code and BoltzTraP2 26.3.1", "known_error": "In our tests on 28 metals, its plasma frequencies missed the measured ones by 13% in the median and were mostly too high, most of all in the magnets Fe and FeSn, at 1.7 and 2.6 times the measured."}, "notes": ["BoltzTraP2 interpolated the bands from 2249 irreducible k-points. The sums over the Fermi surface are at 300 K, without spin–orbit coupling, averaged over magnetic domains. The plasma frequency is Drude's, unscreened. All electrons are taken to have one mean free path λ, which isn't calculated. Correlations that make electrons heavier are left out.", "These are the figures of the magnetic order that is given, and can change much with that order.", "The remaining notes are on the crystal's structure and ground state.", "r²SCAN puts the magnetic metals Cr, Fe and Co too low in energy beside many of their compounds, so one that has been made can seem unstable, most of all where that element is among its competing phases.", "r²SCAN can give a metal moments that are too large, or that the real one lacks, and can choose the wrong order."], "caution": "The crystal's structure or ground state is in some doubt; see the notes after the results.", "structure": {"cell": {"a": 2.877, "b": 9.451, "c": 7.074}, "sites": [["V", "4c", 0, 0.0918, 0.25], ["Cr", "8f", 0, 0.3573, 0.0797], ["C", "4a", 0, 0, 0], ["C", "4c", 0, 0.7375, 0.25]], "relaxed_in": "r²SCAN", "starting_structure": "a calculated one from the Alexandria database"}, "values": {"plasma_frequency_eV": 2.61, "rms_fermi_velocity_1e5_m_per_s": 2.04, "resistivity_times_mean_free_path_1e-16_ohm_m2": 15.8, "lowest_plasma_frequency_eV": 2.16, "highest_plasma_frequency_eV": 3.23, "resistivity_times_mean_free_path_along_best_axis_1e-16_ohm_m2": 11.1, "resistivity_times_mean_free_path_along_worst_axis_1e-16_ohm_m2": 21.6}, "ground_state": {"method": "r²SCAN", "program": "dft", "energy_above_hull_meV_per_atom": 79, "magnetic_order": "antiferromagnetic"}, "notes_on_the_results": {"notes": ["The plasma frequency is 3.23 eV along c, 2.32 along a and 2.16 along b, with a root mean square of 2.61. On their own k-mesh, these sums have 0.60 states per eV and atom at the Fermi level.", "The resistivity times λ is 11.1 × 10⁻¹⁶ Ω m² along c, 18.8 along a and 21.6 along b, with a harmonic mean of 15.8.", "The remaining notes are on the crystal's structure and ground state.", "In its magnetic order, a distortion shifts atoms by up to 0.02 Å, which is averaged out in the structure that is given."]}, "run_times": {"this_property": ["r²SCAN single point with band energies, 12 runs (20 atoms, 480 k-points, spin-polarised): from 52 s (bands at 126 k-points) to 1.7 min (bands at 316 k-points) on 16 vCPUs (AMD EPYC), summing to 15 min.", "BoltzTraP2, band interpolation and Boltzmann transport, 4 runs (20 atoms, 20 bands): from 5 s (126 irreducible k-points) to 33 s (2,249 irreducible k-points) on 4 vCPUs (AMD EPYC), summing to 50 s.", "Together these used 4.2 vCPU-hours."]}}